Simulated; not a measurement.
{"material": "amorphous Hf₈₈Al₁₂ oxynitride with 41% N", "nominal_atomic_percent": {"Al": 4.6, "Hf": 33.72, "N": 25.29, "O": 36.39}, "how_its_cells_were_made": "The learned potential PET-MAD-S 1.6 cooled 6 melts of about 100 atoms (starting temperature 4400 to 4500 K) at 97 to 290 K/ps, with its pressure corrected to DFT's, to 45% of their starting temperature, and then to 300 K in a few ps. VASP, in r²SCAN+rVV10 without spin, then relaxed each glass's atoms and volume at 0 K. Springs kept the hot anions from pairing. So fast a quench leaves more disorder than a real glass has, and the composition may really crystallise or unmix.", "cell": "Number 2 of 6. One cell's values scatter about the glass's.", "atoms_in_the_cell": {"Al": 4, "Hf": 35, "N": 26, "O": 37}, "structure": {"method": "A learned potential's quench, last relaxed in r²SCAN+rVV10 by our DFT code.", "cubic_cell_side_angstrom": 10.723, "positions_angstrom": {"Al": [[6.87, 6.81, 9.74], [0.96, 6.85, 3.85], [10.13, 2.89, 7.49], [4.39, 10.11, 6.91]], "Hf": [[7.48, 9.72, 1.2], [7.37, 2.51, 6.57], [6.14, 10.16, 4.51], [2.39, 1.46, 1.48], [10.48, 9.8, 2.61], [4.81, 9.15, 10.22], [3.02, 9.35, 2.98], [4.18, 4.05, 10.67], [6.52, 5.12, 4.79], [9.85, 6.09, 0.79], [6.04, 1.9, 1.64], [9.67, 8.43, 8.98], [4.03, 7.1, 5.71], [9.74, 4.55, 4.21], [5.24, 1.44, 9.47], [4.17, 2.25, 4.87], [4.92, 4.35, 7.65], [9.82, 2.44, 1.16], [6.95, 8.0, 7.07], [9.64, 5.84, 7.16], [1.29, 3.86, 9.81], [1.86, 6.77, 8.65], [10.08, 0.69, 9.42], [2.77, 6.72, 0.9], [1.36, 8.91, 6.13], [5.82, 6.84, 2.12], [7.82, 3.98, 9.71], [0.91, 1.53, 4.66], [1.78, 4.33, 6.23], [8.45, 7.51, 3.72], [1.54, 9.4, 10.55], [3.07, 4.38, 2.78], [2.41, 1.26, 7.84], [9.07, 10.43, 6.17], [8.35, 1.55, 3.6]], "N": [[10.34, 4.2, 0.22], [6.41, 8.02, 0.43], [6.12, 0.14, 0.13], [2.37, 2.22, 6.05], [8.66, 3.99, 7.67], [0.72, 2.2, 8.59], [3.68, 2.9, 8.69], [8.06, 5.75, 0.02], [7.36, 5.9, 3.09], [7.55, 0.81, 5.41], [2.37, 3.44, 0.92], [0.61, 0.96, 0.49], [0.7, 4.99, 8.0], [2.76, 5.43, 9.89], [1.82, 5.92, 2.5], [0.58, 9.91, 8.78], [4.2, 10.63, 8.68], [6.84, 0.42, 2.83], [0.5, 5.56, 5.2], [2.45, 8.03, 4.52], [2.97, 8.13, 9.98], [5.6, 3.5, 5.89], [4.39, 5.42, 1.43], [0.28, 7.34, 10.2], [8.3, 6.91, 8.3], [5.22, 8.78, 5.97]], "O": [[9.09, 8.42, 1.99], [7.95, 8.82, 5.3], [9.14, 1.34, 7.5], [4.23, 1.91, 0.54], [3.21, 4.33, 4.78], [8.75, 2.14, 10.18], [9.97, 6.1, 2.91], [5.07, 0.8, 6.01], [4.92, 6.25, 4.06], [4.26, 10.72, 3.7], [1.5, 0.06, 3.23], [8.52, 5.98, 5.39], [6.43, 2.63, 8.32], [2.72, 10.35, 6.49], [6.66, 8.56, 3.11], [4.99, 2.92, 3.07], [2.72, 7.87, 7.18], [5.8, 8.08, 8.7], [9.82, 0.28, 4.2], [10.55, 8.35, 4.23], [8.25, 9.5, 7.74], [0.01, 7.72, 7.23], [7.92, 2.79, 1.98], [2.42, 2.33, 3.39], [3.12, 10.33, 0.89], [1.28, 8.66, 1.77], [8.02, 3.43, 4.74], [10.61, 3.06, 5.76], [6.18, 3.2, 0.02], [8.96, 9.8, 10.32], [0.4, 0.04, 6.11], [5.92, 5.23, 9.19], [10.33, 2.75, 3.22], [3.35, 5.49, 7.05], [4.08, 8.08, 1.86], [5.96, 6.17, 6.48], [9.16, 0.44, 1.85]]}}, "density": {"method": "The volume that VASP's r²SCAN+rVV10 gave after the learned potential's quench.", "known_error": "It was 4% from the measured density (root mean square) in 45 oxide glasses and dense films.", "g_per_cm3": 9.85}, "thermal_conductivity": {"method": "Calculated by the harmonic theory of Allen and Feldman, in r²SCAN+rVV10 without spin, by our plane-wave PAW DFT code. That relaxed the cell's atoms again at its volume, to 0.003 eV/Å, and found its force constants by perturbation theory, at 500 eV and Γ. They were interpolated to 4×4×4 wavevectors, with the long-ranged forces of the Born charges. A mode's diffusivity sums its couplings to the others by the heat flux, and we gave that sum's delta function a Gaussian's standard deviation of 1.2 meV, which is four spacings of the lower half of the modes. The modes have Bose–Einstein statistics, and the structure is frozen at every temperature. Anharmonicity, the long free paths of sound waves, any electrons' heat and a film's interfaces are left out.", "known_error": "It usually reads low, and it failed its check on films. For about 55 bulk oxide glasses at room temperature, it gave a median 0.8 of the measured value, and 0.65 to 1.1 for eight in ten. About a quarter of those were measured as diffusivities, which we multiplied by our own heat capacities. For 19 oxide and nitride films the median was 0.8 too, but that range was 0.5 to 1.6, and it predicted the changes between one laboratory's films no better than assuming none. In–Zn and In–Ga–Zn oxides read 0.45 to 0.75, and no oxide of Hf or Zr could be checked. Other temperatures are nearly unchecked, and the cold values can be much lower still, as Si₃N₄'s was at 100 K.", "cautions": ["Some of these results are doubtful; see the notes after them."], "at_300_k_w_per_m_k": 0.835, "along_x_y_and_z_at_300_k_w_per_m_k": [0.831, 0.833, 0.842], "by_temperature_w_per_m_k": {"100 K": 0.409, "150 K": 0.561, "200 K": 0.681, "250 K": 0.771, "300 K": 0.835, "400 K": 0.917, "500 K": 0.963, "600 K": 0.99}, "notes_on_the_results": {"cautions": ["In this cell, the Bragg reflections are near or over our limit for a glass, so there may be some crystalline order."]}}, "dielectric_response": {"method": "Perturbation theory in r²SCAN+rVV10 by our DFT code, on a shifted 2×2×2 mesh, with the ions' part from the harmonic modes at Γ. One soft mode can dominate that part in a cell.", "known_error": "These weren't themselves checked against measurements. In 356 oxide cells both constants were a median 2% above those of a method in VASP, whose static constant erred by about 25% against measured oxides. That one was 1.6 to 1.8 times too high for five of nine films with much La or Zr, and only 0.4 to 0.6 of the four highest measured constants, those of Nb₂O₅, SrTa₂O₆, LaLuO₃ and a bismuth borate.", "electronic_dielectric_constant": 5.77, "static_dielectric_constant": 25.5, "mean_born_charges_e": {"Al": 3.0, "Hf": 4.92, "N": -3.28, "O": -2.68}}, "notes_on_the_results": {"remarks": ["2 of the 6 melts showed Bragg peaks at first, and ended amorphous only when cooled again, faster."]}, "run_times": ["r²SCAN+rVV10 relaxation, perturbation theory with a field and Allen–Feldman sums in our DFT code (102 atoms): 1,006 s on 16 vCPUs (AMD EPYC)."]}